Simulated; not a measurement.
{"formula": "K3SbS4", "space_group": "Cmc2_1", "property": "relaxed structure and ground state", "method": {"name": "SCAN", "program": "VASP 6.6.1", "in_general": "The crystal is relaxed with density functional theory in VASP, a plane-wave PAW code, using SCAN, a meta-GGA functional, with spin. DFT starts from a learned potential's guess (PET-MAD or PET-OMat) where that lies near the starting structure, and from the starting structure too where the guess goes far. A few collinear magnetic orders are tried wherever a moment survives, and the relaxation keeps the starting symmetry unless such an order lowers it. All this is at 0 K, for perfectly ordered crystals, without zero-point energy, spin–orbit coupling, a Hubbard U or long-range dispersion forces. VASP gives the energies, forces and stresses, and our own optimiser moves the atoms and the cell, with the stress corrected for the finite cutoff."}, "structure": {"cell": {"a": 10.657, "b": 11.351, "c": 7.677}, "sites": [["K", "4a", 0, 0.1978, 0], ["K", "8b", 0.2205, 0.4655, 0.0071], ["Sb", "4a", 0, 0.2567, 0.501], ["S", "4a", 0, 0.0715, 0.3619], ["S", "4a", 0, 0.4074, 0.2902], ["S", "8b", 0.18, 0.2744, 0.6759]], "relaxed_in": "SCAN", "starting_structure": "a measured one from the Crystallography Open Database", "before_relaxation": {"space_group": "Cmc2_1", "cell": {"a": 10.712, "b": 11.289, "c": 7.705}, "sites": [["K", "4a", 0, 0.2007, 0], ["K", "8b", 0.2232, 0.4699, 0.0078], ["Sb", "4a", 0, 0.2547, 0.4996], ["S", "4a", 0, 0.071, 0.3553], ["S", "4a", 0, 0.4091, 0.2957], ["S", "8b", 0.1778, 0.2692, 0.6748]]}}, "values": {"volume_Å3_per_atom": 29.02, "density_g_per_cm3": 2.63, "formation_energy_eV_per_atom": -1.054, "band_gap_eV": 2.59, "least_direct_gap_eV": 2.59, "magnetic_order": "none"}, "measured": ["Measured at an unlisted temperature: a = 10.712 Å, b = 11.289 Å and c = 7.705 Å (Bensch and Dürichen, Zeitschrift für Kristallographie - New Crystal Structures 212, 95, 1997; COD 8103946). The relaxed volume is 0.3% smaller. In the measured cell, the relaxed fractional coordinates put every atom within 0.07 Å of its measured place."], "notes_on_the_results": {"notes": ["Relaxed K₃SbS₄: space group Cmc2_1, 16 atoms in the primitive cell, 29.02 Å³ per atom, 2.63 g/cm³", "Neighbours: K1 has 7 S (5 at 3.13 to 3.26 and 2 at 3.68 Å). K2 has 6 S at 3.20 to 3.37 Å. Sb has 4 S (3 at 2.35 and 1 at 2.36 Å) [SbS₄ tetrahedron]. S1 has 1 Sb at 2.36 Å and 4 K (1 at 3.13, 2 at 3.21 and 1 at 3.24 Å). S2 has 1 Sb at 2.35 Å and 5 K (2 at 3.22, 1 at 3.26 and 2 at 3.27 Å). S3 has 1 Sb at 2.35 Å and 5 K at 3.20 to 3.68 Å. The shortest K–K distance is 3.84 Å and K–Sb 3.89 Å.", "Formation energy: −1.054 eV per atom, from bcc K (space group Im-3m), rhombohedral Sb (space group R-3m) and orthorhombic S₈ (space group Fddd).", "Magnetism: no moments survive from a start with parallel spins.", "Band gap (SCAN): 2.59 eV, direct, at Γ."]}, "run_times": {"this_calculation": ["VASP, SCAN single point, 2 runs (16 atoms): 5.8 min (48 k-points) and 7.1 min (16 k-points, spin-polarised, light settings) on 4 vCPUs (Intel Xeon).", "The learned potential PET-OMat, finite-difference Hessian to precondition DFT's relaxation (16 atoms): 9 s on 4 vCPUs (Intel Xeon).", "VASP, SCAN relaxation (16 atoms, 16 k-points, 5 steps): 4.3 min on 16 vCPUs (Intel Xeon).", "VASP, SCAN single point with band energies (16 atoms, 3×3×3 k-mesh, bands at 53 k-points): 5.7 min on 16 vCPUs (Intel Xeon).", "Together these used 3.6 vCPU-hours."]}}